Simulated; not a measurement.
{"formula": "K4W2OCl10", "space_group": "I4/mmm", "property": "relaxed structure and formation energy", "method": {"name": "r²SCAN+U+rVV10 (U = 3 eV on W)", "program": "dft", "known_error": "On oxides and halides with a U in our tests, it missed measured formation enthalpies by 0.03 eV per atom and volumes by 2% on average. Its competing phases and elements may have used any of our builds. Put on one zero, their energies agreed within 0.13 meV per atom in nine of ten, but about one magnetic run in fifty ended in another state."}, "notes": ["The values with spin–orbit coupling rest on a further run, with no atom moved and the spins started along c. All the others leave it out.", "The hull is built from a list of measured and predicted phases of these elements, in the same method. Most of those were relaxed by a learned potential and then loosely by DFT, which in a few left the potential's cell as it was.", "The energies of the metals with a U, and of O₂, F₂ and Cl₂, each have a shift that is fitted to measured formation enthalpies.", "A label such as K1 counts that element's sites, in the structure's order.", "The formation energy is relative to bcc K, W's fitted energy, O₂'s fitted energy and Cl₂'s fitted energy.", "Our list of phases has no other structure of this formula, so none was compared.", "Its gap is called direct or indirect in the zone of the magnetic cell, which is twice as large as the crystal's primitive cell and folds its bands.", "The formation energy isn't corrected for spin–orbit coupling.", "The magnetic orders were compared without spin–orbit coupling, which is strong on W, and can change which is lowest.", "r²SCAN+U+rVV10 can choose the wrong magnetic order, or give one to a crystal that really has none."], "caution": "Some of these results are doubtful; see the notes after them.", "structure": {"cell": {"a": 7.071, "c": 17.477}, "sites": [["K", "4c", 0, 0.5, 0], ["K", "4d", 0, 0.5, 0.25], ["W", "4e", 0, 0, 0.1072], ["O", "2a", 0, 0, 0], ["Cl", "4e", 0, 0, 0.2453], ["Cl", "16m", 0.2429, 0.2429, 0.1127]], "relaxed_in": "r²SCAN+U+rVV10 (U = 3 eV on W)", "before_relaxation": {"source": "a measured one from the Crystallography Open Database", "space_group": "I4/mmm", "cell": {"a": 7.132, "c": 17.648}, "sites": [["K", "4c", 0, 0.5, 0], ["K", "4d", 0, 0.5, 0.25], ["W", "4e", 0, 0, 0.106], ["O", "2a", 0, 0, 0], ["Cl", "4e", 0, 0, 0.2424], ["Cl", "16m", 0.2387, 0.2387, 0.1115]]}}, "values": {"formation_energy_eV_per_atom": -1.768, "energy_above_hull_meV_per_atom": 0, "band_gap_eV": 1.36, "gap_is_direct": true, "least_direct_gap_eV": 1.36, "density_g_per_cm3": 3.4, "volume_Å3_per_atom": 25.7, "magnetic_order": "antiferromagnetic", "kind_of_order_is_decided_in_this_method": true, "net_moment_μB_per_formula_unit": 0.0, "band_gap_with_spin_orbit_eV": 1.18, "dimensions_of_bonding": 3, "is_polar": false, "nearest_neighbours_Å": {"W–O": 1.87, "W–Cl": 2.41, "K–Cl": 3.18}, "neighbours": {"K1": "8 Cl at 3.18 Å and 2 O at 3.54 Å", "K2": "12 Cl (8 at 3.47 and 4 at 3.54 Å) [KCl₁₂ cuboctahedron]", "W": "1 O at 1.87 Å and 5 Cl (1 at 2.41 and 4 at 2.43 Å) [WOCl₅ octahedron]", "O": "2 W at 1.87 Å (180° apart) and 4 K at 3.54 Å", "Cl1": "1 W at 2.41 Å and 4 K at 3.54 Å", "Cl2": "1 W at 2.43 Å and 4 K (2 at 3.18 and 2 at 3.47 Å)"}, "shortest_distances_of_other_pairs_Å": {"W–W": 3.75}, "lowest_mixture_of_other_formulas": [{"formula": "K2WCl6", "space_group": "Fm-3m", "share_of_atoms": 0.794, "formation_energy_eV_per_atom": -1.645, "structure_is_from": "the Materials Project"}, {"formula": "KCl", "space_group": "Fm-3m", "share_of_atoms": 0.118, "formation_energy_eV_per_atom": -2.232, "structure_is_from": "the Materials Project"}, {"formula": "WO2", "space_group": "P4_2/mnm", "share_of_atoms": 0.088, "formation_energy_eV_per_atom": -2.02, "structure_is_from": "the Materials Project"}], "energy_above_that_mixture_meV_per_atom": -20}, "measured": ["Measured at an unlisted temperature: a = 7.132 Å and c = 17.648 Å (Glowiak et al., Acta Crystallographica B 31, 1783, 1975; COD 2106686). The relaxed volume is 2.7% smaller. In the measured cell, the relaxed fractional coordinates put every atom within 0.06 Å of its measured place.", "Measured: volume 26.40 Å³/atom (diffraction)."], "notes_on_the_results": {"notes": ["A learned potential took the relaxation's first steps, and DFT finished it. Its relaxation looked for no distortion of lower symmetry, except any that an order of spins or orbitals brings. A separate calculation of its harmonic phonons, in the same method, gave an imaginary mode. That may mean that the crystal would distort at 0 K, but in a metal or a magnet it can also be only an error of that calculation. These values are for the structure as given.", "Through its 1 O and 5 Cl, W shares a corner with 1 W (W–O–W 180°). That count leaves out K.", "The relaxed crystal is itself among the listed phases, one from the Materials Project, and the Materials Project or the COD lists a sample in its space group.", "Occupations of the d shells' natural orbitals, out of 1 for each spin, with U = 3 eV on W: W, majority 0.99, 0.70 × 2, 0.37 × 2 and minority 0.33 × 2, 0.16 × 2, 0.13.", "The electrons with a U may settle in several states, and this is the lowest that a search found in this cell.", "Its band edges weren't searched for again with spin–orbit coupling, so its gap with that may be too wide.", "The gap in r²SCAN+U+rVV10 may be too narrow, but a U on Mo or W can also open a gap in a crystal that is really a metal."]}, "run_times": {"relaxation_and_ground_state": ["r²SCAN+U+rVV10 single point, 5 runs (17 atoms, 32 k-points): from 8 s (light settings) to 28 s (spin-polarised, light settings) on 4 vCPUs (AMD EPYC), summing to 87 s.", "r²SCAN+U+rVV10 single point, 12 runs (spin-polarised): from 6 s (17 atoms, 4×4×4 k-mesh, light settings) to 24 s (34 atoms, 64 k-points) on 16 vCPUs (AMD EPYC), summing to 2.9 min.", "r²SCAN+U+rVV10 search for the lowest filling of the orbitals, 2 runs (spin-polarised, light settings): 4.4 min (17 atoms, 9 k-points) and 10 min (34 atoms, 4 k-points) on 4 vCPUs (AMD EPYC).", "r²SCAN+U+rVV10 relaxation, 3 runs (spin-polarised): from 11 s (17 atoms, 32 k-points, 6 steps) to 20 s (34 atoms, 16 k-points, 6 steps) on 16 vCPUs (AMD EPYC), summing to 48 s.", "r²SCAN+U+rVV10 relaxation (34 atoms, 16 k-points, spin-polarised, 2 steps): 2.6 min on 16 vCPUs (AMD EPYC).", "r²SCAN+U+rVV10 single point, 2 runs (34 atoms, 48 k-points, spin-polarised): 1.8 to 3.0 min each on 16 vCPUs (AMD EPYC).", "r²SCAN+U+rVV10 single point with band energies, 3 runs (34 atoms, spin-polarised): from 20 s (8 k-points, bands at 10 k-points) to 55 s (64 k-points, bands at 39 k-points) on 16 vCPUs (AMD EPYC), summing to 1.8 min.", "r²SCAN+U+rVV10+SOC single point with band energies (34 atoms, 8 k-points, bands at 10 k-points): 4.2 min on 16 vCPUs (AMD EPYC).", "Together these used 5.6 vCPU-hours."]}}